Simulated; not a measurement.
{"formula": "GdNi2Si2", "space_group": "I4/mmm", "property": "altermagnetism and spin splitting", "method": {"name": "r²SCAN", "program": "dft", "known_error": "Its classing of a given order agreed with a second analysis for all 137 antiferromagnets in our tests, so it is as sure as the calculated order and structure."}, "notes": ["The remaining notes are on the crystal's structure and ground state.", "r²SCAN can choose the wrong magnetic order in a metal."], "values": {"is_altermagnet": false, "largest_spin_moment_within_a_sphere_μB": 7.1}, "structure": {"cell": {"a": 3.966, "c": 9.534}, "sites": [["Gd", "2a", 0, 0, 0], ["Ni", "4d", 0, 0.5, 0.25], ["Si", "4e", 0, 0, 0.3709]], "relaxed_in": "r²SCAN", "starting_structure": "a calculated one from the Materials Project"}, "ground_state": {"method": "r²SCAN", "program": "dft", "energy_above_hull_meV_per_atom": 0, "magnetic_order": "antiferromagnetic"}, "notes_on_the_results": {"notes": ["In the calculated order, spins are parallel out to 3.97 Å, and opposed in all of the Gd–Gd pairs at 5.53 Å and in none at 5.61 Å. The real crystal's pattern can be another.", "It isn't an altermagnet, since a translation takes one spin's atoms to the other's, which makes the two spins' bands the same at every k-point. None of the orders that were searched is one."]}}